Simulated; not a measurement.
{"formula": "C8H12N6O7", "space_group": "P2_1", "property": "band gap", "method": {"name": "HSE06, without phonons or spin–orbit coupling, but for the values that name the coupling", "program": "dft", "known_error": ""}, "notes": ["Coordinates of k are in the reciprocal axes of the conventional cell."], "values": {"band_gap_eV": 3.43, "gap_type": "direct", "valence_top_at": "zone-boundary point k = (0.5, 0, −0.5)", "conduction_bottom_at": "zone-boundary point k = (0.5, 0, −0.5)", "least_direct_gap_eV": 3.43, "band_gap_with_spin_orbit_eV": 3.43}, "structure": {"cell": {"a": 9.402, "b": 4.866, "c": 13.391, "beta": 95.24}, "sites": [["C", "2a", 0.0746, 0, 0.3291], ["C", "2a", 0.0824, 0.9601, 0.2272], ["C", "2a", 0.161, 0.8344, 0.3928], ["C", "2a", 0.1708, 0.7666, 0.1889], ["C", "2a", 0.2504, 0.6366, 0.3585], ["C", "2a", 0.2558, 0.6032, 0.2556], ["C", "2a", 0.347, 0.3837, 0.8798], ["C", "2a", 0.355, 0.3935, 0.2166], ["H", "2a", 0.0044, 0.1531, 0.3565], ["H", "2a", 0.1725, 0.742, 0.1086], ["H", "2a", 0.2042, 0.0719, 0.8695], ["H", "2a", 0.2296, 0.2349, 0.9868], ["H", "2a", 0.2532, 0.296, 0.6631], ["H", "2a", 0.3153, 0.5127, 0.4118], ["H", "2a", 0.3637, 0.0387, 0.6925], ["H", "2a", 0.3978, 0.5709, 1.0121], ["H", "2a", 0.4495, 0.5018, 0.76], ["H", "2a", 0.4404, 0.1581, 0.4041], ["H", "2a", 0.48, 0.9388, 0.4871], ["H", "2a", 0.4995, 0.6761, 0.9143], ["O", "2a", 0.0195, 0.1446, 0.0704], ["O", "2a", 0.1017, 0.7644, 0.8064], ["O", "2a", 0.0968, 0.0733, 0.5302], ["O", "2a", 0.221, 0.7015, 0.5565], ["O", "2a", 0.3461, 0.3557, 0.1234], ["O", "2a", 0.4401, 0.2714, 0.2797], ["O", "2a", 0.4383, 0.1225, 0.4757], ["N", "2a", -0.0062, 0.1351, 0.1581], ["N", "2a", 0.1596, 0.8723, 0.5012], ["N", "2a", 0.2456, 0.2276, 0.9133], ["N", "2a", 0.2999, 0.1825, 0.7207], ["N", "2a", 0.3842, 0.3538, 0.7864], ["N", "2a", 0.4134, 0.5746, 0.9383]], "relaxed_in": "r²SCAN+rVV10", "starting_structure": "a measured one from the Crystallography Open Database"}, "ground_state": {"method": "r²SCAN+rVV10", "program": "dft", "energy_above_hull_meV_per_atom": 349, "band_gap_eV": 2.26, "magnetic_order": "none"}, "notes_on_the_results": {"notes": ["The valence bands are as high at the zone-boundary point k = (0.5, 0, 0), to within 0.01 eV.", "Spin–orbit coupling doesn't change the gap in r²SCAN on this structure, and so is taken not to change HSE06's.", "The remaining notes are on the crystal's structure and ground state.", "Its volume ends 6% smaller than in the measured structure from which it began. The calculation leaves out thermal and zero-point expansion."]}, "run_times": {"this_property": ["HSE06 single point with band energies (66 atoms, 18 k-points, bands at 7 k-points): 63 s on 32 vCPUs (Intel Xeon).", "r²SCAN single point, 2 runs (66 atoms): 11 s (16 k-points) and 39 s (60 k-points) on 16 vCPUs (Intel Xeon).", "r²SCAN single point with band energies, 2 runs (66 atoms, 16 k-points): 34 s (bands at 29 k-points) and 69 s (bands at 62 k-points) on 16 vCPUs (Intel Xeon).", "r²SCAN+SOC single point with band energies (66 atoms, 16 k-points, with a search for the band edges over many further k-points): 4.5 min on 16 vCPUs (Intel Xeon).", "Together these used 2.4 vCPU-hours.", "Of these, the runs added for a study of the band edges with spin–orbit coupling (methods run: r²SCAN, r²SCAN+SOC) used 1.9 vCPU-hours.", "A calculation may also rest on runs that weren't added for it."]}}